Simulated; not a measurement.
{"formula": "Hf3Pt3Sb4", "space_group": "I-43d", "property": "spin–orbit splittings at the band edges", "method": {"name": "r²SCAN with spin–orbit coupling", "program": "dft", "known_error": "In our tests on 11 semiconductors with no atom heavier than tellurium, r²SCAN's split-off energies were typically 5% under the measured ones (in Carrier and Wei, arXiv:cond-mat/0403409), while its gaps are usually too narrow, and its spin splittings have had only one test against measurement (Sakano et al., arXiv:1205.3005)."}, "notes": ["The bands, and so the gap, were made self-consistent with spin–orbit coupling, with no atom moved.", "Coordinates of k are in the reciprocal axes of the conventional cell."], "caution": "The crystal's structure or ground state is in some doubt; see the notes after the results.", "structure": {"cell": {"a": 9.402}, "sites": [["Hf", "12a", 0.375, 0, 0.25], ["Pt", "12b", 0.875, 0, 0.25], ["Sb", "16c", 0.0915, 0.0915, 0.0915]], "relaxed_in": "r²SCAN", "starting_structure": "a calculated one from the Open Quantum Materials Database"}, "values": {"r²SCAN_gap_without_the_coupling_eV": 0.98, "r²SCAN_gap_with_the_coupling_eV": 0.9, "valence_top_at": "near k = (0.74, 0.26, 0.26)", "conduction_bottom_at": "Γ", "valence_spin_splitting_meV": 120, "conduction_spin_splitting_meV": 0}, "ground_state": {"method": "r²SCAN", "program": "dft", "energy_above_hull_meV_per_atom": 100, "magnetic_order": "none"}, "notes_on_the_results": {"notes": ["Without the coupling, neither edge is a threefold level that lies clear of the other bands, so no split-off energy is given.", "Spins at the valence edge: the band's two branches lie 115 meV apart. The edge is a valley away from the k-points at which time reversal makes them meet, so it has no linear coefficient.", "Spins at the conduction edge: the band's two branches lie within 1 meV of each other. At Γ the level is fourfold, or nearly, so no one linear coefficient describes it.", "The remaining notes are on the crystal's structure and ground state.", "Without spin–orbit coupling, a narrow gap in r²SCAN of a compound of Sb, Te, Hg or Tl can be too wide as well as too narrow."]}, "run_times": {"this_property": ["r²SCAN+SOC single point with band energies (20 atoms, 32 k-points, with a search for the band edges over many further k-points): 4.0 min on 16 vCPUs (Intel Xeon)."]}}